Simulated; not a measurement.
{"formula": "Zn3Mn2O7", "space_group": "Cmc2_1", "property": "band gap", "method": {"name": "HSE06, without phonons or spin–orbit coupling", "program": "dft", "known_error": "In our tests on 44 magnetic insulators of 3d metals, HSE06 missed the measured gap, mostly an edge of absorption, by 0.7 eV on average, and was usually too wide."}, "notes": ["The least direct gap is taken within one spin.", "HSE06's band edges were sought on its k-mesh, at points where the ground state's bands lie at or near their edges, and where its own levels pointed to a narrower gap. So a place that symmetry doesn't fix is usually taken from those bands, and is only rough.", "Coordinates of k are in the reciprocal axes of the conventional cell.", "The remaining notes are on the crystal's structure and ground state.", "r²SCAN+U can choose the wrong magnetic order, or give one to a crystal that really has none."], "structure": {"cell": {"a": 17.787, "b": 5.039, "c": 5.121}, "sites": [["Zn", "4a", 0, 0.2462, 0], ["Zn", "8b", 0.1976, 0.2408, 0.1025], ["Mn", "8b", 0.1024, 0.2495, 0.545], ["O", "4a", 0, 0.3704, 0.6108], ["O", "8b", 0.0764, 0.0675, 0.2305], ["O", "8b", 0.132, 0.4373, 0.8502], ["O", "8b", 0.202, 0.1371, 0.4875]], "relaxed_in": "r²SCAN+U (U = 1.7 eV on Mn)", "starting_structure": "a calculated one from the Materials Project"}, "values": {"band_gap_eV": 1.97, "gap_type": "indirect", "valence_top_at": "near k = (1, 0.2, 0)", "conduction_bottom_at": "Γ", "least_direct_gap_eV": 2.08, "least_direct_gap_at": "Γ", "sizes_of_the_largest_moments_within_atomic_spheres_μB": {"Mn": 2.67}}, "ground_state": {"method": "r²SCAN+U", "program": "dft", "energy_above_hull_meV_per_atom": 80, "band_gap_eV": 0.94, "magnetic_order": "ferromagnetic"}, "notes_on_the_results": {"notes": ["Both edges belong to the majority spin."]}, "run_times": {"this_property": ["HSE06 single point with band energies (24 atoms, 36 k-points, bands at 6 k-points, spin-polarised): 51 s on 16 vCPUs (AMD EPYC)."]}}